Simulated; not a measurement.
{"formula": "Ba2YInS5", "space_group": "Cmc2_1", "property": "orbital make-up of the electronic states", "method": {"name": "r²SCAN+rVV10, with Löwdin's projections of the states", "program": "our DFT code", "known_error": "In our tests on 61 crystals, our DFT code and VASP agreed within 0.05 eV on a centre and 1 point on a share nine times in ten, but another choice of orbitals often changes a share by 10 to 60% of itself, and typically moves a centre by 0.1 eV, or by 0.3 for an early metal's d and 0.7 for a metal's p."}, "notes": ["Our DFT code projects the states on free atoms' orbitals, made orthogonal by Löwdin's method, and our own script averages over energy, so counts and shares are approximate.", "A shell's centre is the mean energy of the middle 80% of its filled states, over all its element's atoms, and its marks are the means around their 10% and 90% points. Its count includes its share of the bonds, so a formally empty shell has one too.", "Energies are from the valence-band top, and states are counted down to −17 eV. A shell may have gaps between its marks, so its centre is a mean and needn't be a level. Weight in a distant band can pull a mark far out, and the centre too.", "The shares of the highest filled and the lowest empty state are means over any states that are degenerate with them. Those within 0.3 eV can differ, since a flatter band nearby can outweigh that state.", "The rest of the states lies in shells that aren't named, such as most elements' outer s, or in no orbital, as between the atoms. Most metals' empty p shells aren't projected on, so their neighbours' counts and shares take in part of that weight.", "The empty d shell of Ba is projected on for the shares, and not for the counts.", "The d shells of Ba and Y are wide enough to take in part of the neighbours' states, so their weight in the filled states can be too high.", "These states are calculated without spin–orbit coupling, which would split Ba 5p and In 5p.", "The remaining notes are on the crystal's structure and ground state.", "The gap in r²SCAN+rVV10 is typically 20 to 30% too narrow, by our tests."], "values": {"filled_shells": {"Ba 5p": {"electrons_per_atom": 6.0, "centre_eV": -11.61, "lower_mark_eV": -12.4, "upper_mark_eV": -10.4}, "Y 4d": {"electrons_per_atom": 1.8, "centre_eV": null, "lower_mark_eV": null, "upper_mark_eV": -0.8}, "In 5s": {"electrons_per_atom": 0.9, "centre_eV": -6.1, "lower_mark_eV": -12.5, "upper_mark_eV": -3.8}, "In 5p": {"electrons_per_atom": 1.6, "centre_eV": null, "lower_mark_eV": null, "upper_mark_eV": -1.7}, "S 3p": {"electrons_per_atom": 5.0, "centre_eV": -1.48, "lower_mark_eV": -3.3, "upper_mark_eV": -0.5}}, "shares_within_0.3_eV_of_the_valence_band_top_percent": {"S 3p": 92, "Ba 5d": 3, "Y 4d": 2, "In 5p": 1, "the rest": 3}, "shares_within_0.3_eV_of_the_conduction_band_bottom_percent": {"In 5s": 37, "S 3p": 22, "Ba 5d": 9, "In 5p": 9, "Y 4d": 5, "the rest": 18}, "shares_of_the_highest_filled_state_percent": {"S 3p": 94, "Ba 5d": 2, "Y 4d": 1, "In 5p": 1, "the rest": 2}, "shares_of_the_lowest_empty_state_percent": {"In 5s": 40, "S 3p": 20, "In 5p": 8, "Ba 5d": 7, "Y 4d": 2, "the rest": 23}}, "structure": {"cell": {"a": 4.12, "b": 17.97, "c": 12.887}, "sites": [["Ba", "4a", 0, 0.115, 0], ["Ba", "4a", 0, 0.1343, 0.3705], ["Y", "4a", 0, 0.2121, 0.6645], ["In", "4a", 0, 0.4518, 0.2411], ["S", "4a", 0, 0.0508, 0.6323], ["S", "4a", 0, 0.2893, 0.0269], ["S", "4a", 0, 0.3154, 0.3087], ["S", "4a", 0, 0.3581, 0.6821], ["S", "4a", 0, 0.4944, 0.9116]], "relaxed_in": "r²SCAN+rVV10", "starting_structure": "a calculated one from the Alexandria database"}, "ground_state": {"method": "r²SCAN+rVV10", "program": "our DFT code", "energy_above_hull_meV_per_atom": 5, "magnetic_order": "none"}, "notes_on_the_results": {"notes": ["Part of Y 4d lies far down, among the s bands, which pull its lower mark down to −11.2 eV, and can pull its centre too, which comes out at −2.88 eV, so neither is given as a value.", "Part of In 5p lies far down, among the s bands, which pull its lower mark down to −12.3 eV, and can pull its centre too, which comes out at −5.53 eV, so neither is given as a value.", "The highest energy at which Ba 5p holds most of the states is −11.31 eV, with no empty range between that and the next filled states."]}, "run_times": {"this_property": ["Our DFT code, r²SCAN+rVV10 single point with density of states, 2 runs (18 atoms, 108 k-points, 980-point k-mesh for the density of states): 1.8 to 2.1 min each on 16 vCPUs (AMD EPYC).", "Of these, the runs added for the analysis of the shells (methods run: r²SCAN+rVV10) used 34 vCPU-minutes.", "Of these, the runs added for the analysis of the band edges (methods run: r²SCAN+rVV10) used 29 vCPU-minutes.", "A calculation may also rest on runs that weren't added for it."]}}